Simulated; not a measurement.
{"material": "amorphous SiO₂/largely crystalline HfO₂ with an oxide layer of 75% P and 25% Li", "family": "dipole layers between amorphous silica and largely crystalline hafnia", "design": {"dopant": "Li", "codopant": "P", "share": 75}, "added_cations_1e14_per_cm2": {"Li": 1.81, "P": 5.44}, "method": "Learned potentials made this structure. NEP89 quenched the two films, and PET-MAD relaxed them, and then, with every mass set to 25 u, melted the middle of the stack at 5000 K, held it at 3200 K for 4.5 ps, cooled it to 1400 K in 9 ps and then to 100 K, and relaxed it. r²SCAN at 500 eV (PAW, Γ point, dipole correction) then relaxed it for up to 12 steps, towards 0.12 eV/Å. Atoms tagged 0 stayed where the potentials put them, and those tagged 2 moved as one body. The undoped stacks' and crystalline oxides' values were calculated beforehand in the DFT code, with the same PAW files. A threshold shift is the vacuum step of a blank, which is the same stack with a layer of HfO₂, less this stack's. In trials with P alone, no chain of bonds joined the silica to the hafnia in 3 of 16 cells. The shift of such a cell is that of two separate faces with the oxide between them, and not of a bonded gate stack.", "check_against_measurements": "This method missed its check: for six elements, differences between mean shifts were 0.32 V off, where 0.25 was allowed and predicting no change gives 0.44. That supports a large change's direction, and not its size. The other quantities are unchecked. No measured shift was compared for Li. No measured shift was compared for P.", "limits": "There is no silicon channel, gate metal or fixed charge, and the layer was put at the interface by hand. The potentials have no explicit long-range electrostatics. PET-MAD's energies favour large dipoles more than r²SCAN's do, so it probably exaggerates differences between layers. The slab's free faces can set its gap. The melt's height is fixed by an assumed volume for each oxide, which the added thickness mostly repeats.", "note": "This is one small glass. Its step scatters from glass to glass by 0.6 to 1.2 V, depending on the layer, so only the mean of many is a prediction. A state's shares are as the DFT code divides it among the atoms, and another division would give other shares.", "zero_of_the_shifts": "The blank only adds HfO₂ to HfO₂, which should shift nothing, yet its vacuum step lies 0.26 ± 0.05 V from that of the stack with no layer, for an unknown cause. So the zero of these shifts is unsure by about that much, and those from the blank were mostly more negative than the measured ones.", "threshold_shift_of_all_cells_V": {"mean": -0.681, "standard_error": 0.123, "cells": 127, "mean_from_the_stack_with_no_layer": -0.417}, "r2SCAN": {"vacuum_step_hafnia_less_silica_eV": 0.209, "slab_gap_eV": 3.869, "highest_filled_state_shares": {"O": 0.95, "Si": 0.0, "Hf": 0.05, "P": 0.0, "Li": 0.0}, "lowest_empty_state_shares": {"O": 0.66, "Si": 0.34, "Hf": 0.0, "P": 0.0, "Li": 0.0}, "threshold_shift_V": -1.768, "largest_force_left_eV_per_angstrom": 0.111, "dopants": {"Li": {"effective_coordination_number": 2.83, "oxygen_bond_angstrom": 1.913, "share_of_its_oxygens_on_Si": 0.0, "share_of_its_oxygens_on_Hf": 0.5}, "P": {"effective_coordination_number": 3.83, "oxygen_bond_angstrom": 1.532, "share_of_its_oxygens_on_Si": 0.2, "share_of_its_oxygens_on_Hf": 0.4}}, "Si_O_Si_bridges": 46, "oxygens_on_one_Si": 4, "O_O_bonds": 0}, "structure_from_the_learned_potentials": {"cell_angstrom": [10.5, 10.5, 30.0], "elements": "O O Si O O O O Si Si O O Si O O O Si O O Si Si Si O O Si O O O Si O O Si Si O O O O O Si Si O O O Si Si O O Si O O Si O O O O O O O O O Si O Si Si O O O O Si Si O O Si O Hf O Hf O Hf Hf O O Hf Hf O O O O Hf O O O O O O O Hf O Hf O Hf O Hf O O Hf O O Hf O O O Hf O Hf O O O O O Hf O O O Hf O O O O Hf Hf O Hf Hf Hf O O O Hf O O O O O Hf O O O O P O O P O O O O O Li O O P P Li P O P O O", "tags": "011101000101001110010010000011001100010010101110111010100001101011110111112211121121222211222112111112122111222222221111121112121221121222211222111111111111111111111111", "positions_angstrom": [[2.293, 9.936, 7.361], [7.87, 0.573, 10.109], [4.31, 7.623, 11.94], [3.032, 4.788, 11.25], [10.026, 10.475, 7.566], [9.186, 5.559, 11.257], [7.614, 9.796, 6.257], [3.198, 8.731, 6.766], [0.568, 2.601, 8.834], [10.29, 0.109, 15.91], [9.346, 1.275, 5.469], [3.126, 10.133, 12.888], [1.461, 1.271, 8.842], [9.196, 4.045, 5.6], [5.63, 2.702, 12.242], [6.091, 6.334, 9.928], [4.333, 9.171, 12.335], [6.15, 9.936, 8.413], [1.002, 10.329, 8.26], [7.055, 3.123, 12.844], [3.392, 6.002, 7.642], [3.493, 7.612, 7.919], [7.341, 4.727, 12.864], [0.441, 7.893, 5.966], [5.853, 1.203, 6.451], [0.282, 7.858, 7.608], [1.754, 5.787, 7.709], [6.083, 5.442, 6.908], [6.514, 4.832, 10.474], [5.307, 0.506, 10.769], [0.398, 6.431, 8.418], [9.341, 2.633, 6.39], [4.76, 7.101, 10.472], [3.79, 2.602, 10.297], [2.081, 8.043, 5.694], [0.166, 2.857, 7.292], [4.703, 9.292, 6.284], [3.071, 3.971, 9.854], [6.062, 10.117, 6.796], [10.09, 9.16, 5.385], [9.874, 5.688, 17.408], [6.029, 2.026, 8.912], [2.393, 5.67, 12.418], [9.2, 10.286, 6.161], [0.84, 9.467, 9.667], [1.531, 3.747, 9.423], [0.442, 9.561, 11.242], [9.614, 5.577, 7.822], [9.996, 0.348, 11.511], [4.563, 1.777, 11.453], [9.792, 2.422, 9.857], [6.267, 6.156, 8.351], [5.063, 6.811, 13.211], [4.55, 5.86, 6.441], [1.733, 9.792, 12.192], [10.116, 6.56, 5.454], [7.469, 5.895, 6.135], [5.995, 3.833, 6.912], [8.076, 2.392, 7.369], [6.361, 0.578, 9.558], [2.766, 7.204, 12.074], [9.087, 5.544, 6.246], [8.988, 1.447, 10.896], [3.85, 4.76, 8.612], [10.246, 8.139, 11.718], [0.806, 5.714, 12.495], [7.18, 7.043, 10.977], [10.432, 6.558, 11.416], [6.465, 2.39, 7.394], [8.258, 2.356, 12.064], [0.648, 6.519, 9.966], [7.618, 5.527, 11.493], [6.326, 4.561, 20.817], [8.338, 0.527, 20.491], [4.695, 0.499, 22.606], [8.187, 1.761, 24.185], [1.355, 1.979, 19.009], [1.23, 5.874, 20.479], [2.94, 3.176, 19.447], [6.433, 2.912, 24.614], [4.628, 4.612, 18.874], [6.42, 8.419, 19.364], [9.933, 4.346, 23.082], [9.992, 1.932, 20.913], [4.694, 5.748, 22.6], [9.94, 0.47, 24.559], [1.183, 0.504, 22.601], [4.689, 7.008, 24.182], [1.274, 4.446, 19.135], [0.478, 4.911, 15.235], [9.942, 8.161, 24.612], [8.19, 8.477, 22.798], [4.692, 8.475, 22.793], [6.452, 9.853, 20.974], [8.524, 4.374, 15.771], [4.688, 1.761, 24.185], [6.624, 1.786, 20.286], [4.637, 6.011, 20.447], [9.163, 1.302, 18.698], [6.257, 3.307, 19.042], [4.747, 9.754, 19.017], [1.184, 1.761, 24.183], [8.157, 9.489, 19.076], [1.184, 3.228, 22.792], [1.186, 7.012, 24.178], [2.918, 9.827, 20.81], [9.885, 8.095, 17.317], [10.088, 3.155, 19.312], [6.443, 0.47, 24.556], [4.686, 3.222, 22.79], [2.936, 5.719, 24.544], [9.94, 9.598, 23.085], [8.182, 5.754, 22.601], [2.935, 4.342, 23.079], [8.184, 3.227, 22.794], [1.178, 5.752, 22.598], [4.562, 2.065, 18.868], [2.988, 4.628, 20.965], [6.337, 7.138, 20.918], [9.772, 10.062, 17.872], [2.828, 7.16, 20.518], [2.937, 8.159, 24.61], [3.022, 1.848, 20.908], [4.752, 0.679, 20.442], [9.932, 4.711, 20.941], [6.437, 5.719, 24.558], [10.311, 3.307, 17.176], [6.437, 8.16, 24.615], [2.964, 8.648, 19.026], [6.442, 9.594, 23.087], [8.195, 0.503, 22.603], [1.168, 0.599, 20.511], [8.019, 5.754, 20.316], [6.435, 4.346, 23.084], [8.192, 4.052, 19.125], [9.934, 2.912, 24.612], [2.937, 0.469, 24.552], [8.188, 7.008, 24.186], [2.936, 2.91, 24.61], [4.658, 7.302, 18.793], [9.994, 9.879, 21.006], [1.189, 8.478, 22.788], [9.933, 5.72, 24.554], [2.94, 9.594, 23.085], [5.032, 5.73, 15.552], [8.34, 10.485, 14.075], [3.183, 5.297, 13.826], [6.768, 2.984, 16.969], [10.101, 4.521, 16.326], [8.745, 1.949, 15.656], [9.94, 6.839, 19.6], [3.697, 8.939, 15.562], [2.993, 8.995, 16.881], [7.994, 10.2, 16.521], [1.112, 9.774, 18.849], [7.36, 6.719, 18.705], [3.307, 7.486, 14.92], [6.838, 9.52, 15.073], [3.015, 9.908, 14.52], [6.874, 2.897, 14.476], [8.853, 0.344, 15.419], [10.435, 6.965, 18.118], [5.2, 6.02, 17.453], [4.226, 6.283, 14.457], [5.175, 9.064, 15.546], [7.682, 3.057, 15.784], [3.549, 1.156, 12.56], [1.452, 6.985, 18.335]]}, "structure_after_r2SCAN": {"cell_angstrom": [10.5, 10.5, 30.0], "elements": "O O Si O O O O Si Si O O Si O O O Si O O Si Si Si O O Si O O O Si O O Si Si O O O O O Si Si O O O Si Si O O Si O O Si O O O O O O O O O Si O Si Si O O O O Si Si O O Si O Hf O Hf O Hf Hf O O Hf Hf O O O O Hf O O O O O O O Hf O Hf O Hf O Hf O O Hf O O Hf O O O Hf O Hf O O O O O Hf O O O Hf O O O O Hf Hf O Hf Hf Hf O O O Hf O O O O O Hf O O O O P O O P O O O O O Li O O P P Li P O P O O", "tags": "011101000101001110010010000011001100010010101110111010100001101011110111112211121121222211222112111112122111222222221111121112121221121222211222111111111111111111111111", "positions_angstrom": [[2.293, 9.936, 7.361], [7.919, 0.542, 10.028], [4.306, 7.566, 11.858], [3.004, 4.766, 11.234], [10.026, 10.475, 7.566], [9.18, 5.587, 11.258], [7.614, 9.796, 6.257], [3.198, 8.731, 6.766], [0.568, 2.601, 8.834], [10.635, -0.365, 15.632], [9.346, 1.275, 5.469], [3.181, 10.079, 12.834], [1.461, 1.271, 8.842], [9.196, 4.045, 5.6], [5.621, 2.731, 12.249], [6.092, 6.297, 9.927], [4.348, 9.123, 12.189], [6.15, 9.936, 8.413], [1.002, 10.329, 8.26], [7.083, 3.077, 12.81], [3.392, 6.002, 7.642], [3.493, 7.612, 7.919], [7.366, 4.681, 12.86], [0.441, 7.893, 5.966], [5.853, 1.203, 6.451], [0.282, 7.858, 7.608], [1.754, 5.787, 7.709], [6.083, 5.442, 6.908], [6.551, 4.8, 10.451], [5.38, 0.525, 10.791], [0.398, 6.431, 8.418], [9.341, 2.633, 6.39], [4.726, 7.038, 10.383], [3.801, 2.585, 10.287], [2.081, 8.043, 5.694], [0.166, 2.857, 7.292], [4.703, 9.292, 6.284], [3.073, 3.953, 9.848], [6.062, 10.117, 6.796], [10.09, 9.16, 5.385], [10.488, 5.159, 16.999], [6.029, 2.026, 8.912], [2.382, 5.632, 12.422], [9.2, 10.286, 6.161], [0.864, 9.453, 9.651], [1.539, 3.74, 9.404], [0.467, 9.558, 11.232], [9.614, 5.577, 7.822], [10.044, 0.365, 11.459], [4.585, 1.777, 11.454], [9.784, 2.44, 9.827], [6.267, 6.156, 8.351], [5.114, 6.706, 13.05], [4.55, 5.86, 6.441], [1.76, 9.771, 12.175], [10.116, 6.56, 5.454], [7.469, 5.895, 6.135], [5.995, 3.833, 6.912], [8.076, 2.392, 7.369], [6.389, 0.58, 9.551], [2.768, 7.162, 12.06], [9.087, 5.544, 6.246], [9.008, 1.428, 10.841], [3.85, 4.76, 8.612], [10.254, 8.145, 11.688], [0.796, 5.728, 12.514], [7.139, 7.021, 11.0], [10.441, 6.565, 11.417], [6.465, 2.39, 7.394], [8.245, 2.313, 11.982], [0.652, 6.494, 9.963], [7.617, 5.511, 11.503], [6.815, 4.027, 20.576], [8.814, -0.037, 20.26], [5.18, -0.055, 22.367], [8.672, 1.207, 23.946], [1.828, 1.431, 18.765], [1.712, 5.3, 20.248], [3.418, 2.61, 19.208], [6.918, 2.358, 24.375], [5.111, 4.075, 18.637], [6.898, 7.869, 19.13], [10.418, 3.793, 22.844], [10.464, 1.395, 20.666], [5.179, 5.195, 22.362], [10.425, -0.084, 24.32], [1.669, -0.05, 22.363], [5.174, 6.454, 23.943], [1.759, 3.907, 18.864], [0.876, 4.107, 14.85], [10.428, 7.608, 24.373], [8.675, 7.923, 22.56], [5.177, 7.922, 22.555], [6.952, 9.299, 20.731], [8.934, 3.85, 15.575], [5.173, 1.207, 23.946], [7.111, 1.244, 20.092], [5.108, 5.468, 20.21], [9.637, 0.75, 18.466], [6.748, 2.764, 18.863], [5.237, 9.216, 18.806], [1.67, 1.208, 23.945], [8.644, 8.937, 18.818], [1.669, 2.674, 22.553], [1.671, 6.458, 23.94], [3.387, 9.274, 20.568], [10.385, 7.565, 17.009], [10.565, 2.609, 19.067], [6.929, -0.083, 24.318], [5.172, 2.669, 22.551], [3.422, 5.165, 24.305], [10.425, 9.045, 22.847], [8.668, 5.2, 22.363], [3.421, 3.788, 22.841], [8.67, 2.674, 22.555], [1.664, 5.198, 22.36], [5.06, 1.525, 18.662], [3.465, 4.071, 20.719], [6.816, 6.586, 20.667], [10.216, 9.526, 17.612], [3.282, 6.603, 20.254], [3.422, 7.605, 24.371], [3.493, 1.292, 20.667], [5.244, 0.137, 20.215], [10.419, 4.182, 20.691], [6.923, 5.165, 24.319], [10.694, 2.709, 16.924], [6.922, 7.607, 24.377], [3.431, 8.136, 18.812], [6.928, 9.04, 22.849], [8.68, -0.05, 22.364], [1.625, 0.054, 20.276], [8.516, 5.221, 20.064], [6.921, 3.792, 22.846], [8.68, 3.532, 18.881], [10.42, 2.359, 24.373], [3.422, -0.084, 24.314], [8.674, 6.455, 23.947], [3.421, 2.357, 24.371], [5.127, 6.776, 18.551], [10.459, 9.324, 20.777], [1.674, 7.925, 22.549], [10.419, 5.166, 24.315], [3.425, 9.041, 22.846], [5.226, 5.547, 15.329], [8.705, 9.808, 13.838], [3.238, 5.216, 13.766], [7.258, 2.377, 16.822], [10.547, 3.898, 16.026], [9.009, 1.428, 15.174], [10.512, 6.25, 19.236], [3.971, 8.824, 15.397], [3.428, 8.888, 16.78], [8.348, 9.722, 16.294], [1.521, 9.223, 18.646], [7.887, 6.201, 18.467], [3.481, 7.365, 14.85], [7.192, 8.975, 14.864], [3.16, 9.793, 14.45], [7.056, 2.681, 14.396], [9.191, -0.204, 15.151], [11.009, 6.429, 17.761], [5.447, 5.455, 17.225], [4.348, 6.16, 14.332], [5.428, 8.93, 15.162], [8.053, 2.562, 15.576], [3.581, 1.113, 12.534], [2.025, 6.494, 17.916]]}, "run_times": ["melt and quench of 2 cells with the learned potential PET-MAD, 64 runs (168 atoms): 2,181 to 4,657 s each on 4 vCPUs (AMD EPYC, Intel Xeon).", "r²SCAN relaxation, 128 runs (168 atoms): 106 to 568 s each on 16 vCPUs (AMD EPYC, Intel Xeon).", "HSE06 single point, 4 runs (168 atoms): 390 to 736 s each on 16 vCPUs (AMD EPYC, Intel Xeon)."]}